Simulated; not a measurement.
{"formula": "GdNiCuSi2", "space_group": "I-4m2", "property": "Bader charges", "method": {"name": "r²SCAN, with Bader's analysis of the density", "program": "our DFT code", "known_error": "In our tests on over 100 crystals, our DFT code's and VASP's mean charges of an element differed by 0.01 e in the median, and by about 0.3 e at most, in perchlorates, where our DFT code's match a calculation with all the electrons."}, "notes": ["A Bader charge is not an oxidation state: in a salt it's usually smaller, and in an alloy it also counts how the atoms share the space.", "Our own script averages the atoms' charges, and gives any maximum of the density on a bond between two like atoms of a non-metal or metalloid to those atoms.", "Electrons between the atoms, as in an electride, count as an atom's unless the density has a maximum there.", "The remaining notes are on the crystal's structure and ground state.", "r²SCAN can choose the wrong magnetic order in a metal."], "structure": {"cell": {"a": 3.982, "c": 9.685}, "sites": [["Gd", "2a", 0, 0, 0], ["Ni", "2c", 0, 0.5, 0.25], ["Cu", "2d", 0, 0.5, 0.75], ["Si", "4e", 0, 0, 0.3759]], "relaxed_in": "r²SCAN", "starting_structure": "a calculated one from the Open Quantum Materials Database"}, "values": {"mean_charges_e": {"Gd": 1.58, "Ni": -0.52, "Cu": -0.35, "Si": -0.35}, "mean_basin_volumes_Å3": {"Gd": 16.4, "Ni": 14.1, "Cu": 13.6, "Si": 16.4}}, "ground_state": {"method": "r²SCAN", "program": "our DFT code", "energy_above_hull_meV_per_atom": 6, "magnetic_order": "antiferromagnetic"}, "run_times": {"this_property": ["Our DFT code, r²SCAN single point with Bader charges (10 atoms, 600 k-points, spin-polarised): 20 s on 16 vCPUs (AMD EPYC)."]}}